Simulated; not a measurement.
{"formula": "Sr3CaRhO6", "space_group": "R-3c", "property": "band gap", "method": {"name": "HSE06, without phonons or spin–orbit coupling", "program": "dft", "known_error": "In our one test on a magnet of a 4d or 5d metal HSE06's gap was about 2 eV wider than the measured one, and in 44 magnetic insulators of 3d metals it missed by 0.7 eV on average."}, "notes": ["An atomic sphere holds only a third to three quarters of a 4d or 5d ion's spin.", "Coordinates of k are in the reciprocal axes of the conventional cell.", "The remaining notes are on the crystal's structure and ground state.", "r²SCAN can choose the wrong magnetic order, or give one to a crystal that really has none."], "caution": "Some of these results are doubtful; see the notes after them.", "structure": {"cell": {"a": 9.716, "c": 11.435}, "sites": [["Sr", "18e", 0.3653, 0, 0.25], ["Ca", "6a", 0, 0, 0.25], ["Rh", "6b", 0, 0, 0], ["O", "36f", 0.0238, 0.1794, 0.395]], "relaxed_in": "r²SCAN", "starting_structure": "a calculated one from the Materials Cloud three-dimensional crystals database, as copied in the data set Massive Atomic Diversity"}, "values": {"band_gap_eV": 1.51, "gap_type": "direct", "valence_top_at": "Γ", "conduction_bottom_at": "Γ", "least_direct_gap_eV": 1.51, "sizes_of_the_largest_moments_within_atomic_spheres_μB": {"Rh": 0.59}}, "ground_state": {"method": "r²SCAN", "program": "dft", "energy_above_hull_meV_per_atom": 0, "band_gap_eV": 0.12, "magnetic_order": "ferromagnetic"}, "notes_on_the_results": {"notes": ["Both edges belong to the minority spin.", "The conduction bands are as low at a point near k = (0.28, 0, 0.44), to within 0.01 eV.", "HSE06 can hold up moments and open a false gap in a compound of a 4d or 5d metal that is really a metal, as many ruthenates and molybdates are.", "The remaining notes are on the crystal's structure and ground state.", "A distortion to a lower symmetry strains the crystal by up to 0.8% and shifts atoms by up to 0.04 Å, which is averaged out in the structure that is given.", "The ground state leaves out spin–orbit coupling, which is strong on Rh, and can change or remove the moments, and with them the order and any gap."]}, "run_times": {"this_property": ["HSE06 single point with band energies, 2 runs (22 atoms, 3×3×3 k-mesh, bands at 5 k-points, spin-polarised): 4.6 to 6.5 min each on 16 vCPUs (AMD EPYC)."]}}